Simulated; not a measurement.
{"formula": "Mn2SnS4", "space_group": "Cmmm", "property": "dielectric response", "method": {"name": "r²SCAN finite displacements for the vibrations and the Born charges, by forces and Berry phases, and PBEsol+U (U = 3.9 eV on Mn) perturbation theory for the electronic permittivity, at 0 K, in its magnetic order", "program": "dft", "known_error": "In our tests on magnetic insulators, nearly all with a U, PBEsol's electronic permittivity on its own structures was typically 17% above the measured one (17 crystals, whose mean errors ran from 5 to 40%), and in CrN, where it stood in as it does here, both permittivities were about 35% above those of one measured film."}, "notes": ["The indices and the reflectance, at normal incidence, hold well below the gap and above the vibrations, and the polarisability is by Clausius and Mossotti's relation. A single permittivity is a mean over directions, and the single index and the reflectance follow from the mean electronic permittivity. The principal indices are listed lowest first, and the birefringence is their spread.", "Tensors have x along a and y in the plane of a and b, and a Born tensor is that of the atom at its site's listed position, with a row for each direction of the field. An element's sites are numbered in the structure's order.", "The listed frequencies are harmonic, at Γ and transverse, with each degenerate set given once. Stability away from Γ wasn't calculated.", "The values leave out spin–orbit coupling.", "The remaining notes are on the crystal's structure and ground state.", "r²SCAN can choose the wrong magnetic order, or give one to a crystal that really has none."], "caution": "Some of these results are doubtful; see the notes after them.", "structure": {"cell": {"a": 7.361, "b": 10.434, "c": 3.666}, "sites": [["Mn", "4e", 0.25, 0.25, 0], ["Sn", "2c", 0.5, 0, 0.5], ["S", "4g", 0.2564, 0, 0], ["S", "4j", 0, 0.2559, 0.5]], "relaxed_in": "r²SCAN", "starting_structure": "a calculated one from the Materials Project"}, "values": {"static_permittivity": 17.7, "electronic_permittivity": 7.42, "ionic_permittivity": 10.3, "refractive_index": 2.72, "principal_refractive_indices": [2.616, 2.725, 2.825], "birefringence": 0.209, "reflectance_below_the_gap": 0.214, "electronic_polarisability_Å3_per_formula_unit": 22.9, "static_permittivity_tensor": [[13.9, 0, 0], [0, 16.9, 0], [0, 0, 22.2]], "electronic_permittivity_tensor": [[6.84, 0, 0], [0, 7.42, 0], [0, 0, 7.98]], "born_charges_e": [{"site": "Mn", "mean": 2.61, "tensor": [[2.55, -0.81, 0], [-0.8, 2.58, 0], [0, 0, 2.7]]}, {"site": "Sn", "mean": 3.73, "tensor": [[2.57, 0, 0], [0, 3.77, 0], [0, 0, 4.86]]}, {"site": "S1", "mean": -2.12, "tensor": [[-1.45, 0, 0], [0, -2.53, 0], [0, 0, -2.37]]}, {"site": "S2", "mean": -2.36, "tensor": [[-2.38, 0, 0], [0, -1.94, 0], [0, 0, -2.77]]}], "infrared_active_frequencies_cm-1": [75, 92, 105, 155, 169, 178, 221, 236, 250, 299, 307], "permittivity_that_each_adds": [0.05, 0.22, 0.03, 1.07, 2.3, 4.3, 1.06, 0.23, 0.79, 0.04, 0.17], "other_optical_frequencies_cm-1": [117, 160, 162, 191, 239, 301, 307], "highest_polar_longitudinal_frequency_cm-1": 329}, "ground_state": {"method": "r²SCAN", "program": "dft", "energy_above_hull_meV_per_atom": 19, "magnetic_order": "antiferromagnetic"}, "notes_on_the_results": {"notes": ["Perturbation theory here doesn't take r²SCAN with spin, so the electronic permittivity is PBEsol+U's, on the same structure. HSE06 gave no electronic permittivity. The response to a field didn't converge with the k-points of our usual mesh, and no finer one was run. So PBEsol stood in for HSE06, with a U of 3.9 eV on Mn. In our tests PBEsol+U's value was 8 to 34% above HSE06's in seven magnets, and 81% in one with a narrow gap, so it doesn't compare well with another crystal's in HSE06.", "Of the 10.3 that the ions add to the mean permittivity, 4.30 comes from the vibration at 178 cm⁻¹ (kinetic energy 69% S, 18% Mn and 13% Sn), 2.30 from that at 169 cm⁻¹ (76% Mn and 24% S) and 1.07 from that at 155 cm⁻¹ (85% Mn and 14% S). The lowest vibration that adds 0.1 or more is at 92 cm⁻¹ (50% Mn, 38% Sn and 12% S), and adds 0.22. The polar vibrations' mean frequency, weighted by what each adds and taken over inverse squares, is 176 cm⁻¹.", "The lowest optical vibration's kinetic energy is 60% Mn, 29% Sn and 11% S, and the highest one's 100% S.", "With so narrow a gap the electronic permittivity can be far off.", "Whether it has a gap depends on its magnetic state, since it is a metal in at least one other that was tried.", "The structure's symmetry forbids piezoelectricity.", "For comparison, the crystal was relaxed again and calculated wholly in PBEsol, with a U of 3.9 eV on Mn. Its volume there is 0.3% larger. That gives a mean electronic permittivity of 7.39 and a static one of 16.4, with the lowest vibration at 74 cm⁻¹. That relaxation, and any run in PBEsol with phonons or Berry phases, count in this record's times, but not in its values.", "A separate calculation in HSE06, on the structure that is given, and free to go on to a finer k-mesh, gave a mean electronic permittivity of 6.49.", "The remaining notes are on the crystal's structure and ground state.", "Without a U, the gap in r²SCAN of a compound with moments on an open d shell can be several times too narrow."]}, "run_times": {"this_property": ["r²SCAN finite-difference Γ-point phonons with their ground state (7 atoms, 144 k-points, spin-polarised): 1.9 min on 16 vCPUs (AMD EPYC).", "r²SCAN single point with Berry-phase polarisation, 11 runs (7 atoms, 360 k-points, spin-polarised): 28 to 67 s each on 16 vCPUs (AMD EPYC), summing to 8.6 min.", "HSE06 single point (7 atoms, 54 k-points, spin-polarised): 21 s on 16 vCPUs (AMD EPYC).", "HSE06 DFPT permittivity and Born charges with their ground state (7 atoms, 54 k-points, spin-polarised): 8.7 min on 32 vCPUs (AMD EPYC).", "PBEsol+U single point, 3 runs (7 atoms, spin-polarised): from 6 s (72 k-points) to 12 s (250 k-points) on 4 vCPUs (AMD EPYC), summing to 27 s.", "PBEsol+U single point with band energies, 2 runs (7 atoms, 250 k-points, bands at 251 k-points, spin-polarised): 11 to 13 s each on 16 vCPUs (AMD EPYC).", "PBEsol+U single point with band energies, 2 runs (7 atoms, 250 k-points, bands at 31 k-points, spin-polarised): 8 to 11 s each on 4 vCPUs (AMD EPYC).", "PBEsol+U DFPT permittivity and Born charges with their ground state (7 atoms, 144 k-points, 576-point k-mesh for the field's response in a reduced basis, 960-point k-mesh for the sum of the electric susceptibility, spin-polarised): 2.2 min on 16 vCPUs (AMD EPYC).", "PBEsol+U relaxation (7 atoms, 72 k-points, spin-polarised, 5 steps): 11 s on 4 vCPUs (AMD EPYC).", "PBEsol+U DFPT Γ-point phonons, permittivity and Born charges with their ground state (7 atoms, 144 k-points, 576-point k-mesh for the field's response in a reduced basis, 960-point k-mesh for the sum of the electric susceptibility, spin-polarised): 3.3 min on 16 vCPUs (AMD EPYC).", "Together these used 9.1 vCPU-hours."]}}